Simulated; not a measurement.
{"formula": "RbBiSe2", "space_group": "R-3m", "property": "refractive index and optical absorption", "method": {"name": "r²SCAN+rVV10 by independent particles, moved to HSE06's gap, without excitons, local fields, phonons or spin–orbit coupling", "program": "dft", "known_error": "In our tests on 54 crystals with direct gaps over 1.2 eV, it missed the refractive index measured below the gap by 3% on average, while Abbe numbers were about a quarter too high, and absorption near the edge was often only half the measured."}, "notes": ["If p, d or f levels of Bi form a band edge, spin–orbit coupling mixes them, which can brighten a weak or forbidden transition, though not one that parity forbids, and can shrink the spread between polarisations.", "The onsets share the error of HSE06's gap. In our tests on 56 compounds of Tl, Pb or Bi, HSE06 without spin–orbit coupling missed the measured gap by 0.5 eV on average, and was usually too wide.", "Coordinates of k are in the reciprocal axes of the conventional cell.", "The remaining notes are on the crystal's structure and ground state.", "Without spin–orbit coupling, the gap in r²SCAN+rVV10 of a compound of Pb, Bi or Po can be far wider than the real one, as it is in PbTe and Bi₂Te₃.", "With spin–orbit coupling a gap in r²SCAN+rVV10 is usually too narrow, so it needn't be nearer the real one than the gap without."], "caution": "Some of these results are doubtful; see the notes after them.", "structure": {"cell": {"a": 4.283, "c": 23.887}, "sites": [["Rb", "3a", 0, 0, 0], ["Bi", "3b", 0, 0, 0.5], ["Se", "6c", 0, 0, 0.2352]], "relaxed_in": "r²SCAN+rVV10", "starting_structure": "a calculated one, made by putting other elements into a structure from the Materials Project or the Crystallography Open Database and relaxing it with the learned potential PET-OMat"}, "values": {"refractive_index_at_long_wavelengths": 2.93, "electronic_permittivity": 8.58, "refractive_index_at_589_nm": 3.49, "refractive_index_at_589_nm_by_polarisation": {"across c": 3.67, "along c": 3.1}, "birefringence_at_long_wavelengths": 0.308, "birefringence_at_589_nm": 0.565, "abbe_number": null, "onset_of_direct_absorption_at_1_per_μm_eV": 2.26, "onset_above_band_gap_eV": 0.55, "onset_of_direct_absorption_at_10_per_μm_eV": 2.47, "direct_absorption_at_589_nm_per_μm": 0, "efficiency_of_an_ideal_solar_cell_0.5_μm_thick_by_direct_absorption_percent": 13.2}, "ground_state": {"method": "r²SCAN+rVV10", "program": "dft", "energy_above_hull_meV_per_atom": 0, "magnetic_order": "none"}, "notes_on_the_results": {"notes": ["Every transition is moved up by 0.32 eV, which makes the least direct gap 2.12 eV, as in HSE06. The band gap in HSE06 is 1.71 eV, and without phonons nothing is absorbed between the two.", "The transition across r²SCAN+rVV10's least direct gap, at the zone-boundary point k = (0, 0, 1.5), is weak: its Kane energy 2|p|²/m is 0.52 eV, as a mean over polarisations (0.00 across c and 1.6 along c). The first transition at that point whose mean Kane energy is 1 eV or more lies 0.16 eV higher.", "Some polarisation reaches 1 per μm at 2.17 eV, and at 2.27 eV all of them do, a spread of 0.10 eV. By axis, it is first reached at 2.27 eV across c and 2.17 eV along c.", "Up to 9 eV, the mean ε₂, smoothed by 0.1 eV, has peaks of 18 at 3.8 eV, 15 at 4.9 eV and 2.4 at 7.4 eV.", "The mean index rises by 0.6093 from 656 to 486 nm, for an Abbe number of 4.1, which doesn't count, since the crystal absorbs at or near those wavelengths.", "Sunlight (AM1.5G) offers 22.3 mA/cm² above the band gap of 1.71 eV, of which a film 500 nm thick on a mirror, with no reflection at its front, absorbs 10.3 by direct transitions. With only the radiative loss of a perfect absorber with that gap, a film's efficiency would be 13.2%. With so indirect a gap a real film also absorbs with a phonon's help, as silicon does, and could be far more efficient.", "Spin–orbit coupling, which is left out, narrows the least direct gap by 0.62 eV, and may move the onsets by as much. The absorption at 589 nm could then be much stronger. A solar cell's efficiency could be far from this one."]}, "run_times": {"this_property": ["HSE06 single point with band energies (4 atoms, 196 k-points, bands at 4 k-points): 12 s on 16 vCPUs (AMD EPYC).", "r²SCAN+rVV10 single point with independent-particle optics (4 atoms, 196 k-points, 51 bands, k·p interpolation between the k-points): 20 s on 4 vCPUs (Intel Xeon).", "r²SCAN+rVV10 single point with independent-particle optics (4 atoms, 196 k-points, 1 k-point for the optics, 9 empty bands): 9 s on 4 vCPUs (Intel Xeon).", "Together these used 5.1 vCPU-minutes."]}}